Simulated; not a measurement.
{"formula": "Ca2Cu3Zn2", "space_group": "C2/m", "property": "Bader charges", "method": {"name": "r²SCAN, with Bader's analysis of the density", "program": "our DFT code", "known_error": "In our tests on over 100 crystals, our DFT code's and VASP's mean charges of an element differed by 0.01 e in the median, and by about 0.3 e at most, in perchlorates, where our DFT code's match a calculation with all the electrons."}, "notes": ["A Bader charge is not an oxidation state: in a salt it's usually smaller, and in an alloy it also counts how the atoms share the space.", "Our own script averages the atoms' charges, and gives any maximum of the density on a bond between two like atoms of a non-metal or metalloid to those atoms.", "Electrons between the atoms, as in an electride, count as an atom's unless the density has a maximum there."], "values": {"mean_charges_e": {"Ca": 1.34, "Cu": -0.61, "Zn": -0.43}, "mean_basin_volumes_Å3": {"Ca": 15.1, "Cu": 20.4, "Zn": 19.6}}, "structure": {"cell": {"a": 10.568, "b": 3.994, "c": 6.99, "beta": 117.65}, "sites": [["Ca", "4i", 0.3654, 0, 0.2465], ["Cu", "2a", 0, 0, 0], ["Cu", "4i", 0.1589, 0, 0.4252], ["Zn", "4i", 0.3693, 0, 0.7982]], "relaxed_in": "r²SCAN", "starting_structure": "a calculated one from the Alexandria database"}, "ground_state": {"method": "r²SCAN", "program": "our DFT code", "energy_above_hull_meV_per_atom": 47, "magnetic_order": "none"}, "run_times": {"this_property": ["Our DFT code, r²SCAN single point with Bader charges (7 atoms, 756 k-points): 15 s on 16 vCPUs (AMD EPYC)."]}}